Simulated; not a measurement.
{"formula": "KCoNp2S4", "space_group": "Cmcm", "property": "relaxed structure and formation energy", "method": {"name": "r²SCAN", "program": "dft", "known_error": "On compounds of Pa to Cm in our tests, with or without rVV10, it missed over 50 measured formation enthalpies by 0.07 to 0.08 eV per atom and 147 volumes by 2.2% on average."}, "notes": ["A learned potential took the relaxation's first steps, and DFT finished it. No distortion of lower symmetry was looked for, except any that an order of spins or orbitals brings, so the crystal may be unstable against one.", "The values with spin–orbit coupling rest on a further run, with no atom moved and the spins started along c. All the others leave it out. With Pa to Cm we haven't tested the coupling's effect on the formation energy against measurement, and it can differ much between functionals and between programs.", "The hull is built from a list of measured and predicted phases of these elements, in the same method. Most of those were relaxed by a learned potential and then loosely by DFT, which in a few left the potential's cell as it was.", "In our tests the cohesive energies of 22 transition metals missed by 0.4 eV per atom on average, and a compound carries its elements' errors in proportion.", "In our tests the cohesive energies of Th to Cm missed by up to 1 eV per atom.", "A label such as S1 counts that element's sites, in the structure's order.", "Our list of phases has no other structure of this formula, so none was compared.", "A partly filled 5f shell has several states in r²SCAN, and a calculation can end in one that is up to 0.1 eV per atom above the lowest, with another gap and another ranking of the magnetic orders.", "The moments on neptunium are the spins alone, without the orbital moment, which opposes the spin and is usually as large or larger. The real moments on neptunium, and their order, may be quite different, or they may vanish.", "Neptunium has no stable isotope, so this crystal is radioactive.", "Its band edges weren't searched for again with spin–orbit coupling, so its gap with that may be too wide. Its two gaps alone don't show whether spin–orbit coupling has inverted the bands.", "With spin–orbit coupling a gap in r²SCAN is usually too narrow, unless the bands are inverted, so it needn't be nearer the real one than the gap without.", "r²SCAN can choose the wrong magnetic order, or give one to a crystal that really has none.", "r²SCAN puts the magnetic metals Cr, Fe and Co too low in energy beside many of their compounds, so this crystal's energy above the hull may be too high."], "caution": "Some of these results are doubtful; see the notes after them.", "structure": {"cell": {"a": 4.007, "b": 13.851, "c": 13.906}, "sites": [["K", "4c", 0, 0.0992, 0.25], ["Co", "4c", 0, 0.826, 0.25], ["Np", "8f", 0, 0.3655, 0.0621], ["S", "4a", 0, 0, 0], ["S", "4c", 0, 0.4241, 0.25], ["S", "8f", 0, 0.2645, 0.6141]], "relaxed_in": "r²SCAN", "before_relaxation": {"source": "a calculated one from the Alexandria database", "left_out_as_compressed": true, "compared_with": "the relaxed cell, which is over 3% larger"}}, "values": {"formation_energy_eV_per_atom": -1.697, "energy_above_hull_meV_per_atom": 41, "cohesive_energy_eV_per_atom": 4.96, "band_gap_eV": 0.54, "gap_is_direct": false, "least_direct_gap_eV": 0.63, "density_g_per_cm3": 6.03, "volume_Å3_per_atom": 24.12, "magnetic_order": "antiferromagnetic", "kind_of_order_is_decided_in_this_method": true, "net_moment_μB_per_formula_unit": 0.0, "formation_energy_with_spin_orbit_eV_per_atom": -1.648, "band_gap_with_spin_orbit_eV": 0.35, "dimensions_of_bonding": 3, "is_polar": false, "nearest_neighbours_Å": {"Co–S": 2.27, "Np–S": 2.74, "K–S": 3.15}, "neighbours": {"K": "8 S (2 at 3.15, 4 at 3.34 and 2 at 3.74 Å) and 3 Co (2 at 3.73 and 1 at 3.79 Å)", "Co": "4 S (2 at 2.27 and 2 at 2.42 Å) [CoS₄ tetrahedron]", "Np": "6 S at 2.74 to 2.87 Å [NpS₆ octahedron, angles 85 to 95°]", "S1": "4 Np at 2.87 Å and 2 K at 3.74 Å", "S2": "2 Co at 2.42 Å (112° apart), 2 Np at 2.74 Å and 2 K at 3.15 Å", "S3": "1 Co at 2.27 Å, 3 Np (2 at 2.79 and 1 at 2.82 Å) and 2 K at 3.34 Å"}, "shortest_distances_of_other_pairs_Å": {"Co–Np": 3.34}, "lowest_mixture_of_other_formulas": [{"formula": "KNpS2", "space_group": "R-3m", "share_of_atoms": 0.5, "formation_energy_eV_per_atom": -1.984, "structure_is_from": "Alexandria"}, {"formula": "Np2S3", "space_group": "Pnma", "share_of_atoms": 0.312, "formation_energy_eV_per_atom": -2.181, "structure_is_from": "the Materials Project"}, {"formula": "CoS", "space_group": "F-43m", "share_of_atoms": 0.125, "formation_energy_eV_per_atom": -0.51, "structure_is_from": "our own calculations"}, {"formula": "Co", "share_of_atoms": 0.062}], "energy_above_that_mixture_meV_per_atom": 41}, "notes_on_the_results": {"notes": ["Through its 4 S, Co shares edges with 4 Np, and corners with 2 Co (Co–S–Co 112°) and 2 Np. Through its 6 S, Np shares edges with 2 Co and 5 Np, and corners with 1 Co and 3 Np (Np–S–Np 145 to 180°). That count leaves out K.", "The formation energy is relative to bcc K, ferromagnetic fcc Co (lower in r²SCAN than its usual form), α-Np and orthorhombic S₈.", "In its magnetic order, a distortion shifts atoms by up to 0.02 Å, which is averaged out in the structure that is given.", "Its gap is called direct or indirect in the zone of the magnetic cell, which is twice as large as the crystal's primitive cell and folds its bands. r²SCAN puts the filled 5f levels of neptunium too high and the empty ones too low, so the real gap may be much wider than r²SCAN's."]}, "run_times": {"relaxation_and_ground_state": ["The learned potential PET-OMat, first guess at the structure, which DFT may not use (16 atoms): 9 s on 4 vCPUs (AMD EPYC).", "r²SCAN single point (16 atoms, 24 k-points, spin-polarised): 2.5 min on 4 vCPUs (Intel Xeon).", "r²SCAN single point, 31 runs (spin-polarised): from 32 s (16 atoms, 180 k-points, light settings) to 53 min (16 atoms, 240 k-points) on 16 vCPUs, summing to 5.4 h.", "r²SCAN single point, 4 runs (32 atoms, spin-polarised): from 8.1 min to 69 min (both of those: 90 k-points, light settings) on 32 vCPUs (Intel Xeon), summing to 2.3 h.", "r²SCAN relaxation, 4 runs (spin-polarised): from 6.7 min (32 atoms, 32 k-points, 5 steps) to 47 min (16 atoms, 96 k-points, 6 steps) on 16 vCPUs (Intel Xeon), summing to 1.7 h.", "r²SCAN relaxation, 3 runs (spin-polarised, 6 steps): from 36 min to 54 min (both of those: 32 atoms, 32 k-points) on 32 vCPUs (Intel Xeon), summing to 2.2 h.", "r²SCAN single point, with its SCF unconverged, 3 runs (32 atoms, spin-polarised): from 11 min to 31 min (both of those: 90 k-points, light settings) on 16 vCPUs (Intel Xeon), summing to 54 min.", "r²SCAN relaxation, with its SCF unconverged, 5 runs (spin-polarised): from 3.7 min (32 atoms, 32 k-points) to 11 min (16 atoms, 240 k-points) on 16 vCPUs (Intel Xeon), summing to 31 min.", "r²SCAN single point with band energies, with its SCF unconverged, 2 runs (32 atoms, 120 k-points, spin-polarised): 9.9 min (bands at 94 k-points) and 11 min (bands at 10 k-points) on 16 vCPUs (Intel Xeon).", "r²SCAN single point with band energies, 2 runs (32 atoms, 120 k-points, spin-polarised): 13 min (bands at 10 k-points) and 19 min (bands at 94 k-points) on 32 vCPUs (Intel Xeon).", "r²SCAN single point with band energies (32 atoms, 20 k-points, bands at 12 k-points, spin-polarised): 13 min on 16 vCPUs (Intel Xeon).", "r²SCAN+SOC single point with band energies (32 atoms, 20 k-points, bands at 12 k-points): 1.9 h on 16 vCPUs (Intel Xeon).", "Together these used 334 vCPU-hours."]}}